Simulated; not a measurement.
{"formula": "Ca(HF2)2", "space_group": "Fddd", "property": "lattice thermal conductivity", "of": {"temperature_K": 300}, "method": {"name": "the phonons' Boltzmann equation with three-phonon, four-phonon and isotope scattering, and wave-like tunnelling between branches, on forces from r²SCAN", "program": "The DFT code, and phono3py 4.13, with our own scripts for the force constants, the four-phonon rates and the isotopes' scattering", "known_error": "In our test of r²SCAN near 300 K on 7 crystals with such strongly damped phonons, it was typically a factor of 1.4 from the measured value, and mostly too low. None of those was a metal or a magnet, or held hydrogen. Our first tests had four-phonon rates from the quartic constants alone. With this record's method, on r²SCAN's or r²SCAN+rVV10's forces from the DFT code, 68 crystals' conductivities near 300 K lay a median of 12% above their measured values, and missed them by a factor of 1.3 on average. Most of those have no molecular ion."}, "notes": ["The crystal is taken as perfectly ordered, and any mixing of its elements on one kind of site, as in a solid solution, would usually lower the conductivity, and greatly if their masses differ widely.", "The conductivity is a mean over directions, for the perfect lattice as it is at 0 K, whether or not that survives to this temperature.", "The force constants were fitted to the forces in 100 randomly displaced supercells, with Born charges found by perturbation theory with r²SCAN.", "The strongest bonds set the cubic forces' share, which says little of a loosely held atom.", "The carriers' medians are weighted by the heat that each mode carries, and that of the free path needn't be the product of the other two. These medians follow whichever modes still carry the heat, so more scattering can raise them.", "Branches are counted from the lowest at each wavevector.", "The phonons' mesh has 700 wavevectors, and a listed mode's share of the heat is that of all its equivalent wavevectors together. The modes nearest Γ also stand for the longer waves that the mesh misses, so their shares, and those of the lowest frequencies, depend on the mesh.", "Tunnelling between branches is in the conductivity, and is left out of the shares of the heat and of the medians.", "Hydrogen's zero-point motion is large, and its effect on the force constants is left out. In our test, r²SCAN gave LiH 1.5 times its measured conductivity, and NaH 3 times a pressed pellet's.", "Wavevectors q are in the reciprocal axes of the conventional cell.", "The remaining notes are on the crystal's structure and ground state.", "The gap of a halide in r²SCAN is typically 25 to 35% too narrow, by our tests."], "caution": "Some of these results are doubtful; see the notes after them.", "structure": {"origin_choice": 2, "cell": {"a": 5.543, "b": 10.102, "c": 10.517}, "sites": [["Ca", "8a", 0.125, 0.125, 0.125], ["H", "16g", 0.125, 0.125, 0.5053], ["F", "32h", 0.0359, 0.3054, 0.9932]], "relaxed_in": "r²SCAN", "starting_structure": "a calculated one from the Materials Project"}, "values": {"conductivity_W_per_m_K": 3.2, "conductivity_by_axis_W_per_m_K": {"a": 3.8, "b": 3.6, "c": 2.1}, "isotopically_pure_conductivity_W_per_m_K": 3.2, "conductivity_in_100_nm_grains_W_per_m_K": 2.8, "conductivity_by_axis_within_one_100_nm_grain_W_per_m_K": {"a": 3.5, "b": 3.3, "c": 1.7}, "frequency_below_which_heat_is_carried_in_100_nm_grains_cm-1": {"50%": 89, "90%": 219}, "percent_of_heat_by_the_lowest_three_branches_in_100_nm_grains": 49, "lattice_thermal_diffusivity_mm2_per_s": 1.3, "isochoric_heat_capacity_MJ_per_m3_K": 2.52, "heat_carriers": {"median_free_path_nm": 4.9, "median_speed_km_per_s": 2.6, "median_lifetime_ps": 1.9, "percent_of_heat_capacity_that_carries_half_the_heat": 3.1}, "frequency_below_which_heat_is_carried_cm-1": {"50%": 81, "90%": 211}, "percent_of_heat_by_frequency_cm-1": {"0 to 25": 6, "25 to 50": 23, "50 to 75": 16, "75 to 100": 17, "100 to 125": 8, "125 to 150": 8, "150 to 175": 5, "175 to 200": 5, "200 to 225": 4, "225 to 250": 3, "over 250": 5}, "percent_of_heat_by_branch": {"1": 23, "2": 20, "3": 12, "4": 6, "5": 8, "6": 3, "7 to 42": 28}, "modes_that_carry_the_most_heat": [{"branch": 3, "at": "q = (0, 0, 1/5)", "equivalent_wavevectors": 2, "frequency_cm-1": 31, "speed_km_per_s": 4.9, "lifetime_ps": 23, "percent_of_heat": 2.8}, {"branch": 1, "at": "q = (1/7, 0, 1/5)", "equivalent_wavevectors": 4, "frequency_cm-1": 32, "speed_km_per_s": 3.2, "lifetime_ps": 16, "percent_of_heat": 1.8}, {"branch": 3, "at": "q = (0, 1/5, 0)", "equivalent_wavevectors": 2, "frequency_cm-1": 40, "speed_km_per_s": 6.0, "lifetime_ps": 9.3, "percent_of_heat": 1.8}, {"branch": 1, "at": "q = (1/7, 1/5, 1/5)", "equivalent_wavevectors": 8, "frequency_cm-1": 34, "speed_km_per_s": 3.0, "lifetime_ps": 10, "percent_of_heat": 1.8}, {"branch": 2, "at": "q = (0, 1/5, 1/5)", "equivalent_wavevectors": 4, "frequency_cm-1": 31, "speed_km_per_s": 3.7, "lifetime_ps": 13, "percent_of_heat": 1.7}, {"branch": 1, "at": "q = (1/7, 0, 0)", "equivalent_wavevectors": 2, "frequency_cm-1": 21, "speed_km_per_s": 2.5, "lifetime_ps": 31, "percent_of_heat": 1.4}, {"branch": 1, "at": "q = (0, 0, 1/5)", "equivalent_wavevectors": 2, "frequency_cm-1": 15, "speed_km_per_s": 2.4, "lifetime_ps": 49, "percent_of_heat": 1.4}, {"branch": 2, "at": "q = (0, 1/5, 0)", "equivalent_wavevectors": 2, "frequency_cm-1": 28, "speed_km_per_s": 4.1, "lifetime_ps": 16, "percent_of_heat": 1.4}], "heat_capacity_weighted_anharmonic_linewidth_percent_of_frequency": 5.9, "that_linewidth_without_four_phonon_scattering_percent": 3.2, "cubic_forces_at_classical_thermal_displacements_percent_of_harmonic": 24, "four_phonon_percent_of_heat_carrying_phonons_scattering": 15, "tunnelling_percent_of_conductivity": 25}, "ground_state": {"method": "r²SCAN", "program": "dft", "energy_above_hull_meV_per_atom": 0, "magnetic_order": "none"}, "notes_on_the_results": {"notes": ["The isotopes' scattering is by Tamura's formula, with each atom's density of modes from our own sum over 23,809 wavevectors, in place of phono3py's widths.", "The four-phonon rates are our own sum of the golden rule. Beside the quartic constants, their amplitude has the cubic ones in second order, which cancel much of the quartic term where stiff bonds swing. Here four-phonon scattering still gives much of the mean linewidth. Small errors in the fitted constants can spoil that cancellation, so the linewidth may be too high, and the conductivity too low.", "Resonances, which the three-phonon rates already count, are subtracted from the four-phonon ones, and a rate that then falls below zero is set to zero.", "The conductivity would be 18% higher without four-phonon scattering, and 1% higher in the relaxation-time approximation.", "Our own correction for the longest sound waves, which phono3py's mesh samples poorly, gives 7% of the conductivity.", "The grains' walls are taken to scatter every phonon. The conductivity in grains includes 0.78 W/(m K) of tunnelling, which was calculated again with the walls' scattering added to the modes' widths. The values by axis within one grain include tunnelling.", "Tunnelling isn't calculated again for the mean values without four-phonon scattering and with one isotope of each element, but is held at 0.78 W/(m K).", "By the fitted force constants, the lowest optical mode at Γ is 55 cm⁻¹, with 99% of its kinetic energy on F; and the lowest mode of the waves that double the cell, at the zone-boundary point q = (0, 0, 1), is 70 cm⁻¹, with 80% of its kinetic energy on F and 18% on Ca. A mode can be low because its atoms are heavy, so these shares needn't show which atom is held most loosely.", "At 300 K its phonons are strongly damped. Heat then also shifts their frequencies, which is left out, and can change the value by a third or more.", "A separate calculation of its harmonic spectrum, by frozen waves, found no imaginary mode at its own wavevectors."]}, "run_times": {"this_property": ["Drawing of randomly displaced supercells: 2 s on 4 vCPUs (Intel Xeon).", "r²SCAN single point, 62 runs: from 9 s (42 atoms, 6 k-points) to 18 s (56 atoms, 2×2×2 k-mesh) on 4 vCPUs (AMD EPYC), summing to 15 min.", "r²SCAN single point, 42 runs (70 atoms): from 6 s (6 k-points) to 13 s (2×2×2 k-mesh) on 16 vCPUs, summing to 6.6 min.", "r²SCAN DFPT permittivity and Born charges with their ground state (14 atoms, 4×4×4 k-mesh, further k-points of its own for the field's response): 6 s on 16 vCPUs (AMD EPYC).", "phono3py and our own script, phonon Boltzmann transport with three-phonon scattering and randomly sampled four-phonon processes, after a fit of force constants to given forces (14 atoms, 700 three-phonon q-points): 19 min on 16 vCPUs (AMD EPYC).", "Together these used 7.9 vCPU-hours."]}}